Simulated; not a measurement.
{"formula": "AgZrSnS4", "space_group": "Imma", "property": "electric field gradients and quadrupole couplings", "method": {"name": "r²SCAN", "program": "dft", "known_error": "In our tests on 74 crystals, 83 quadrupole couplings of various elements lay typically 10% from the measured ones, and within 25% four times in five, though small ones can be far off."}, "notes": ["The gradients are for atoms at rest. Vzz is the tensor's principal value of largest size. A coupling is the size of eQVzz/h, for the isotope's tabulated quadrupole moment Q (Stone, IAEA, INDC(NDS)-0833, 2021). A site's number counts its element's sites in the structure's order.", "Spin–orbit coupling is left out, which can move the gradients at and beside Sn. In our tests it moved some heavy elements' by next to nothing, and Bi's in Bi₂Se₃ by over half."], "caution": "Some of these results are doubtful; see the notes after them.", "values": {"sites": {"Ag": {"Vzz_1e21_V_per_m2": -1.19, "asymmetry": 0.59}, "Zr": {"Vzz_1e21_V_per_m2": -3.8, "asymmetry": 0.09, "isotope": "91Zr", "quadrupole_coupling_size_MHz": 16.2, "highest_NQR_line_MHz": 4.85}, "Sn": {"Vzz_1e21_V_per_m2": -1.76, "asymmetry": 0.48}, "S1": {"Vzz_1e21_V_per_m2": 5.16, "asymmetry": 0.64, "Vzz_axis": "along c (towards a neighbouring Sn)", "isotope": "33S", "quadrupole_coupling_size_MHz": 8.66, "highest_NQR_line_MHz": 4.61}, "S2": {"Vzz_1e21_V_per_m2": -5.6, "asymmetry": 0.09, "Vzz_axis": "towards a neighbouring Zr", "isotope": "33S", "quadrupole_coupling_size_MHz": 9.4, "highest_NQR_line_MHz": 4.71}}}, "structure": {"cell": {"a": 7.548, "b": 7.692, "c": 11.103}, "sites": [["Ag", "4e", 0, 0.25, 0.6284], ["Zr", "4c", 0.25, 0.25, 0.25], ["Sn", "4a", 0, 0, 0], ["S", "8h", 0, 0.0186, 0.2399], ["S", "8i", 0.2441, 0.25, 0.0194]], "relaxed_in": "r²SCAN", "starting_structure": "a calculated one from the Alexandria database"}, "ground_state": {"method": "r²SCAN", "program": "dft", "energy_above_hull_meV_per_atom": 15, "magnetic_order": "none"}, "notes_on_the_results": {"notes": ["By Löwdin's projections, S1's p orbital along the axis of Vzz holds 1.50 electrons, and the two across it 1.63 each on average; S2's p orbital along the axis of Vzz holds 1.67 electrons, and the two across it 1.52 each on average. These counts move charge from anions to cations, so they compare only between sites with like neighbours, and to about 0.03 electron. In our tests an imbalance of under 0.2 electron followed the gradient poorly.", "At Ag, Zr and Sn, a coarser mesh of k-points may change the gradient by up to a quarter, or by 0.04 × 10²¹ V/m² where it is small."]}, "run_times": {"this_property": ["r²SCAN single point with electric field gradients, 2 runs (14 atoms): 11 s (300 k-points) and 15 s (576 k-points) on 16 vCPUs (AMD EPYC).", "r²SCAN single point (14 atoms, 300 k-points): 14 s on 16 vCPUs (AMD EPYC).", "Together these used 11 vCPU-minutes."]}}